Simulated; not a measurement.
{"fragment": "Rh(CH3C(O)CHC(CH2)O)(acac)2", "formula": "RhC15H20O6", "abbreviations": {"acac": "acetylacetonate, C5H7O2"}, "face": "MnP-type RhSi(011)", "about": "Part of a network of reactions for the thermal atomic layer deposition of RhSi on itself. The slab was cut from the crystal at rev-vdW-DF2's lattice (a = 5.570, b = 3.107, c = 6.393 Å), and is 7.0 Å thick, with its lowest 50% of atoms held and Si outermost. In rev-vdW-DF2 it had the lowest surface energy of 38 endings of 9 low-index faces that aren't polar, each in its smallest cell, at chemical potentials midway between those of the film's equilibria with its two neighbouring solids. In rev-vdW-DF2's tests of this slab with Cl, CO and an adatom, a finer k-mesh than the energies' moved an energy of adsorption by up to 0.02 eV (1.2%), and more held layers by 0.05 eV (3.8%), where the percentages are of those energies' mean size. The film is taken to be this form of the crystal, though it may grow in another, or be amorphous.", "method": "Plane-wave PAW DFT. rev-vdW-DF2 made the structures and vibrations, from starts that learned potentials proposed, and r²SCAN+rVV10, optB88-vdW and RPBE are single points on those structures. optB88-vdW is close kin to rev-vdW-DF2, so their agreement shows little, and RPBE has no dispersion, so it binds large fragments too weakly. A star marks what is adsorbed. Each fragment is alone in its cell on a clean face, where a film that grows is crowded and rough. Energies are electronic, with no zero-point energy unless they say so. The slab is Rh48Si48, with its lowest 48 atoms held, in a cell of 1.58 nm² by 25 Å, with a dipole correction. Its k-mesh is 2×2 shifted for structures and 2×2 shifted for energies, which are extrapolated from a Gaussian smearing of 0.2 eV. Each energy had a search for lower electronic states. rev-vdW-DF2's also tested for a magnet, and the other methods have spin only where it found one. Free molecules and solids were relaxed in rev-vdW-DF2 too, in cells and meshes of their own, and each method has one cutoff for them and the slab. Atoms count as bonded within 1.22 times the sum of their covalent radii plus 0.1 Å, and hollows of different stacking aren't told apart. Wavenumbers are with the slab held still, so by the reduced mass the stretch of a bond to one of its atoms is too low, by up to about half where that atom is much the lighter.", "search": "The learned potential PET-MAD relaxed 112 starts, which were made by docking it at random sites. It then tried 96 changes to the lowest. Another learned potential relaxed 144 more starts. DFT relaxed 2 of the proposed structures.", "known_errors": ["Against 9 binding energies of H, O and small molecules on Ru, Rh and Ir, derived from measurements, the mean absolute error was 0.33 eV (29% of the mean size) in rev-vdW-DF2, 0.49 (43%) in r²SCAN+rVV10, 0.33 (29%) in optB88-vdW and 0.29 (25%) in RPBE. In rev-vdW-DF2, all of them were too strong. RPBE's error is mostly that of NH₃ and two alkanes, which it binds too weakly or not at all. In rev-vdW-DF2, 7 differences between them of over 0.2 eV (0.61 on average) were 25% off, and 100% had the right sign. So rev-vdW-DF2 missed our pass mark (0.2 eV and 25%, with differences under 50% off and 85% right in sign). Trends between faces are barely tested. No measured case had a halogen, a precursor or a large ligand, or was on Mo or a compound.", "In all 26 whole reactions that were checked against tabulated enthalpies (of metal halides, carbonyls and RuO₄), all four methods put the way from the gaseous precursor to the film too far uphill, by a mean 1.6 to 1.9 eV a molecule (47% to 57% of the mean size). Their spread doesn't show this error, and how it's shared among the steps is unknown.", "A random 75 early fragments were searched again, about three times as hard and from another seed. In rev-vdW-DF2 that found a state over 0.1 eV lower (3% of a mean formation energy) in 6 of them, by at most 0.8 eV. The larger ones among them had had about 50 to 65 starts on PET-MAD, where later ones have 112."], "first_starts_that_became_something_else_on_PET-MAD": {"Rh(CH3C(O)CHC(CH2)O)(acac)* + acac*": 13, "Rh(acac)2* + CH3C(O)CHC(CH2)O*": 4, "Rh(CH3C(O)CHC(CH3)OCHC(CH3)O)(CH3CO)* + CH3C(O)CHC(CH2)O*": 1, "Rh(CH3C(O)CHC(CH2)O)* + 2 acac*": 1, "others": 3}, "formation_energy_eV": {"reaction": "Rh(solid) + 15 CH4(g) + 6 H2O(g) → Rh(CH3C(O)CHC(CH2)O)(acac)2* + 26 H2(g)", "rev-vdW-DF2": 13.31, "r²SCAN+rVV10": 14.78, "optB88-vdW": 12.37, "RPBE": 19.33, "range": "6.96 eV, 47% of their mean size (2.41 eV without RPBE)", "signs": "agree"}, "in_rev-vdW-DF2": {"bonded": "Rh to 1 Si; C to 1 Si (×2); O to 1 Si (×2)", "bonds_to_the_slab_Å": {"Rh1–Si(s)": [2.4], "C2–Si(s)": [1.97], "O14–Si(s)": [1.75], "O28–Si(s)": [1.72], "C35–Si(s)": [2.2]}, "own_bonds_Å": {"C2–C5": 1.48, "Rh1–O6": 2.06, "C5–O6": 1.28, "C5–C7": 1.45, "C7–C9": 1.38, "C9–C10": 1.49, "C9–O14": 1.35, "C15–C19": 1.51, "Rh1–O20": 2.07, "C19–O20": 1.27, "C19–C21": 1.43, "C21–C23": 1.38, "C23–C24": 1.49, "C23–O28": 1.31, "C29–C33": 1.5, "Rh1–O34": 2.02, "C33–O34": 1.26, "C33–C35": 1.44, "C35–C37": 1.46, "C37–C38": 1.5, "Rh1–O42": 2.02, "C37–O42": 1.26}, "bader_charge_e": -2.13, "bader_charges_e": {"Rh1": 0.66, "C2": -0.57, "C5": 0.76, "O6": -1.09, "C7": -0.05, "C9": 0.59, "C10": 0.01, "O14": -1.34, "C15": -0.01, "C19": 0.81, "O20": -1.06, "C21": -0.03, "C23": 0.67, "C24": 0.01, "O28": -1.34, "C29": -0.0, "C33": 0.8, "O34": -1.07, "C35": -0.33, "C37": 0.81, "C38": -0.0, "O42": -1.06}, "work_function_eV": {"clean": 4.84, "with_it": 3.55}, "largest_move_of_a_slab_atom_Å": 0.23, "poses_and_their_eV_above_it_on_the_structures_mesh": [["Rh to 1 Si; C to 1 Si (×2); O to 1 Si (×2)", 0.0], ["Rh to 1 Si; C to 1 Si (×2); O to 1 Si (×2)", 0.35]], "structure_Å": "Rh1 0.00 0.00 2.50; C2 -1.67 -3.07 2.17; H3 -2.14 -4.00 2.52; H4 -2.19 -2.19 2.55; C5 -0.22 -3.06 2.45; O6 0.42 -1.99 2.76; C7 0.50 -4.30 2.23; H8 -0.10 -5.12 1.83; C9 1.85 -4.53 2.36; C10 2.83 -3.58 2.95; H11 3.72 -4.13 3.30; H12 2.40 -2.98 3.75; H13 3.16 -2.88 2.16; O14 2.37 -5.69 1.90; C15 -2.03 -0.32 4.96; H16 -2.78 -0.50 5.73; H17 -1.31 0.42 5.36; H18 -1.47 -1.24 4.74; C19 -2.65 0.23 3.70; O20 -2.06 0.06 2.58; C21 -3.86 0.97 3.82; H22 -4.40 0.88 4.77; C23 -4.36 1.88 2.91; C24 -5.62 2.65 3.15; H25 -6.31 2.48 2.30; H26 -5.39 3.73 3.15; H27 -6.10 2.37 4.09; O28 -3.70 2.16 1.81; C29 0.00 4.31 2.81; H30 0.48 4.77 3.69; H31 -1.10 4.32 2.92; H32 0.28 4.92 1.93; C33 0.49 2.91 2.61; O34 -0.37 1.98 2.65; C35 1.88 2.69 2.32; H36 2.52 3.57 2.51; C37 2.55 1.43 2.60; C38 4.04 1.47 2.76; H39 4.31 2.04 3.67; H40 4.45 0.45 2.82; H41 4.49 1.99 1.89; O42 1.99 0.30 2.71; Si(s) 0.50 -0.46 0.20; Si(s) -1.89 -3.09 0.21; Si(s) 2.72 -6.06 0.22; Si(s) -4.08 2.51 0.16; Si(s) 1.90 2.83 0.12"}, "run_times": ["a search for a fragment's poses with the learned potential PET-MAD (138 atoms): 1,927 s on 16 vCPUs (Intel Xeon).", "relaxations with a learned potential, and not DFT (138 atoms): 48 s on one shared H100.", "rev-vdW-DF2 relaxation of a slab, 3 runs (96 to 138 atoms): 34 to 466 s each on 16 vCPUs (AMD EPYC, Intel Xeon).", "rev-vdW-DF2 single point on a slab, with a search for lower electronic states, 3 runs (96 to 138 atoms): 30 to 468 s each on 16 vCPUs (AMD EPYC, Intel Xeon).", "r²SCAN+rVV10 single point on a slab, with a search for lower electronic states, 2 runs (96 to 138 atoms): 138 to 149 s each on 16 vCPUs (AMD EPYC).", "optB88-vdW single point on a slab, with a search for lower electronic states, 2 runs (96 to 138 atoms): 26 to 43 s each on 16 vCPUs (AMD EPYC).", "RPBE single point on a slab, with a search for lower electronic states, 2 runs (96 to 138 atoms): 19 to 111 s each on 16 vCPUs (AMD EPYC, Intel Xeon).", "rev-vdW-DF2 force constants of an adsorbate by finite differences in the DFT code, 7 runs (138 atoms): 967 to 4,467 s each on 16 vCPUs (AMD EPYC, Intel Xeon)."]}